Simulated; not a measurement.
{"material": "Pb(111) on Al-ended Ti₂AlN(0001) (211 MAX structure)", "family": "metal films on conducting carbides and nitrides", "design": {"metal": "Pb(111)", "substrate": "Ti2AlN(0001):Al"}, "interface": "Pb(111) on Al-ended Ti₂AlN(0001) (211 MAX structure)", "metal_structure": "fcc", "model": "A clean film on a clean face, at 0 K. It is strained to a common cell with at least six of its atoms to a layer, and never to a smaller one or a multiple of that, even where the two lattices match, so it usually meets the face at many different sites. The work of adhesion is the work to part them, or twice the metal's surface energy if that is less. The contact angle follows from it by the Young–Dupré equation.", "method": "r²SCAN+rVV10 with PAW at 450 eV, in the DFT code. The learned potential PET-MAD searched for the face's reconstruction and the film's placing, and DFT relaxed the lowest that it found, with the ceramic's lower half held and the film's outer layers rigid. There is no dipole correction. Each material's crystal and surface energy, and an insulator's band edges, were calculated once beforehand, and aren't among this design's timed runs.", "check_against_measurements": {"summary": "The work of adhesion was compared with published wetting, mostly read at second hand (Samsonov 1980, Xiao 1996, Nicholas 1998, Frage 2002, and others). Nearly all is of liquid drops, whose works were divided by 0.78, the median ratio of the liquids' measured tensions to the calculated surface energies. Only six pairs on these crystals were scored, too few for a verdict. Changes between Ag, Cu, Co and Ni on TiN were 0.89 J/m² off, against 1.68 for predicting none. The one change of substrate was 2.7 J/m² off, against a single doubtful angle for Co on ZrN, so the least change is supported only for a change of metal. On TiN and TiC, Ag, Cu, Co and Sn came out 0.5 to 1.2 J/m² too high. Pairs that reacted in the laboratory or were disputed were left out, though some are allowed here, such as Co on TiC. The angle was not scored, and the height is unchecked. Those six are all on the rock salt structure. Two that were found later, Cu on Mo₂C and Ag on Ti₂SnC, were missed by 0.1 and 0.2 J/m². The second was calculated to wet fully, so its value is just twice silver's surface energy. The other structures are unchecked, as are films of Sb, Bi and compounds.", "properties": {"work of adhesion": {"bar": "missed, with an error in a change of 1.30 J/m² where at most 0.45 was allowed, on 4 independent changes where 8 were needed", "least_change_taken_as_resolved": "1.5 J/m²"}}}, "warnings": ["This face's ending names its highest atoms, or an ionic crystal's highest cation, which needn't make up its whole outer plane."], "work_of_adhesion_J_per_m2": 0.93, "work_to_part_J_per_m2": 1.33, "work_to_part_before_sides_relax_J_per_m2": 1.45, "work_to_part_by_PET_MAD_J_per_m2": 0.95, "given_back_as_sides_relax_J_per_m2": {"film": 0.1, "ceramic": 0.02}, "contact_angle_degrees": 0, "metal_surface_energy_J_per_m2": 0.47, "ceramic_surface_energy_mean_of_both_faces_J_per_m2": 2.55, "first_layer_above_highest_ceramic_atom_angstrom": 2.56, "first_layer_to_nearest_ceramic_atom": {"Pb–Al": {"least_angstrom": 2.84, "mean_angstrom": 2.92, "film_atoms": 9, "film_atoms_near_the_least": 9, "near_means_within_angstrom": 0.35}, "Pb–Ti": {"least_angstrom": 4.72, "mean_angstrom": 4.9, "film_atoms": 9, "film_atoms_near_the_least": 8, "near_means_within_angstrom": 0.35}, "Pb–N": {"least_angstrom": 5.94, "mean_angstrom": 6.06, "film_atoms": 9, "film_atoms_near_the_least": 9, "near_means_within_angstrom": 0.35}}, "in_the_top_angstrom_of_a_cell_of_the_bare_face": "1 Al", "area_angstrom2": 99.4, "film_principal_strains": [0.0193, 0.0193], "angle_as_laid_between_film_shortest_in_plane_bond_and_face_shortest_repeat_degrees": 13.9, "k_mesh": [3, 3, 1], "crystals": ["Ti₂AlN is indexed in P63/mmc, with a = 2.971 Å, c = 13.601 Å, as DFT relaxed it. It started from the Materials Project's entry mp-4978, which PET-MAD relaxed first."], "structure_relaxed_by_PET_MAD": {"cell_angstrom": [[-2.971, 10.292, 0.0], [-7.427, -7.719, 0.0], [0.0, 0.0, 33.665]], "elements": ["Al", "Al", "Al", "Al", "Al", "Al", "Al", "Al", "Al", "Al", "Al", "Al", "Al", "Ti", "Ti", "Ti", "Ti", "Ti", "Ti", "Ti", "Ti", "Ti", "Ti", "Ti", "Ti", "Ti", "N", "N", "N", "N", "N", "N", "N", "N", "N", "N", "N", "N", "N", "Ti", "Ti", "Ti", "Ti", "Ti", "Ti", "Ti", "Ti", "Ti", "Ti", "Ti", "Ti", "Ti", "Al", "Al", "Al", "Al", "Al", "Al", "Al", "Al", "Al", "Al", "Al", "Al", "Al", "Ti", "Ti", "Ti", "Ti", "Ti", "Ti", "Ti", "Ti", "Ti", "Ti", "Ti", "Ti", "Ti", "N", "N", "N", "N", "N", "N", "N", "N", "N", "N", "N", "N", "N", "Ti", "Ti", "Ti", "Ti", "Ti", "Ti", "Ti", "Ti", "Ti", "Ti", "Ti", "Ti", "Ti", "Pb", "Pb", "Pb", "Pb", "Pb", "Pb", "Pb", "Pb", "Pb", "Pb", "Pb", "Pb", "Pb", "Pb", "Pb", "Pb", "Pb", "Pb", "Pb", "Pb", "Pb", "Pb", "Pb", "Pb", "Pb", "Pb", "Pb", "Pb", "Pb", "Pb", "Pb", "Pb", "Pb", "Pb", "Pb", "Pb"], "positions_angstrom": [[-8.955, -1.753, 16.812], [-7.403, 0.864, 16.832], [-5.926, 3.44, 16.807], [-4.502, 5.984, 16.806], [-7.447, -4.28, 16.786], [-5.904, -1.753, 16.814], [-4.398, 0.823, 16.782], [-3.0, 3.4, 16.778], [-8.912, 3.504, 16.801], [-4.454, -4.276, 16.797], [-2.942, -1.728, 16.787], [-1.471, 0.878, 16.778], [-2.997, 8.604, 16.817], [-7.427, -0.855, 14.619], [-5.946, 1.717, 14.618], [-4.458, 4.29, 14.62], [-2.971, 6.86, 14.624], [-5.94, -3.428, 14.623], [-4.458, -0.856, 14.613], [-2.971, 1.717, 14.609], [-1.484, 4.29, 14.614], [-7.429, 4.289, 14.622], [-5.944, 6.86, 14.617], [-1.486, -0.859, 14.618], [-7.428, -6.004, 14.613], [-8.913, 1.714, 14.62], [-8.914, -0.001, 13.443], [-7.429, 2.573, 13.44], [-5.944, 5.146, 13.434], [-4.457, 7.717, 13.436], [-7.427, -2.571, 13.437], [-5.944, 0.0, 13.438], [-4.46, 2.574, 13.433], [-2.973, 5.147, 13.437], [-5.941, -5.144, 13.434], [-4.457, -2.574, 13.433], [-2.972, -0.002, 13.432], [-1.486, 2.574, 13.431], [-7.427, -7.72, 13.436], [-8.914, -1.716, 12.268], [-7.43, 0.855, 12.268], [-5.944, 3.428, 12.267], [-4.457, 6.001, 12.267], [-7.427, -4.289, 12.266], [-5.944, -1.717, 12.266], [-4.46, 0.856, 12.266], [-2.973, 3.43, 12.265], [-8.913, 3.427, 12.267], [-4.458, -4.291, 12.265], [-2.972, -1.718, 12.265], [-1.486, 0.854, 12.265], [-2.971, 8.573, 12.269], [-7.427, -0.858, 10.035], [-5.942, 1.715, 10.035], [-4.456, 4.288, 10.035], [-2.971, 6.861, 10.035], [-5.942, -3.431, 10.035], [-4.456, -0.858, 10.035], [-2.971, 1.715, 10.035], [-1.485, 4.288, 10.035], [-7.427, 4.288, 10.035], [-5.942, 6.861, 10.035], [-1.485, -0.858, 10.035], [-7.427, -6.004, 10.035], [-8.913, 1.715, 10.035], [-8.915, -1.714, 7.791], [-7.429, 0.859, 7.791], [-5.944, 3.432, 7.791], [-4.458, 6.005, 7.791], [-7.429, -4.287, 7.791], [-5.944, -1.714, 7.791], [-4.458, 0.859, 7.791], [-2.973, 3.432, 7.791], [-8.915, 3.432, 7.791], [-4.458, -4.287, 7.791], [-2.973, -1.714, 7.791], [-1.487, 0.859, 7.791], [-2.973, 8.578, 7.791], [-8.915, 0.002, 6.629], [-7.43, 2.575, 6.629], [-5.944, 5.148, 6.629], [-4.459, 7.721, 6.629], [-7.43, -2.571, 6.629], [-5.944, 0.002, 6.629], [-4.459, 2.575, 6.629], [-2.973, 5.148, 6.629], [-5.944, -5.144, 6.629], [-4.459, -2.571, 6.629], [-2.973, 0.002, 6.629], [-1.488, 2.575, 6.629], [-0.002, 0.002, 6.629], [-7.429, -0.856, 5.5], [-5.944, 1.717, 5.5], [-4.458, 4.29, 5.5], [-2.973, 6.863, 5.5], [-5.944, -3.429, 5.5], [-4.458, -0.856, 5.5], [-2.973, 1.717, 5.5], [-1.487, 4.29, 5.5], [-7.429, 4.29, 5.5], [-5.944, 6.863, 5.5], [-1.487, -0.856, 5.5], [-7.429, -6.002, 5.5], [-8.915, 1.717, 5.5], [-11.074, -0.493, 19.452], [-6.144, 4.92, 19.438], [-12.873, 6.524, 19.566], [-8.83, 2.084, 19.394], [-8.295, 11.91, 19.428], [-12.242, 3.042, 19.614], [-10.477, 9.144, 19.375], [-7.184, 8.288, 19.463], [-9.521, 5.502, 19.524], [-12.531, 1.004, 22.443], [-7.634, 6.295, 22.489], [-11.619, -2.466, 22.461], [-10.195, 3.654, 22.442], [-6.802, 2.842, 22.431], [-13.614, 4.519, 22.42], [-9.114, 0.143, 22.486], [-8.57, 9.756, 22.449], [-11.028, 7.103, 22.443], [-6.664, 10.234, 25.304], [-9.139, 7.661, 25.304], [-5.673, 6.804, 25.304], [-11.615, 5.088, 25.304], [-8.149, 4.231, 25.304], [-4.683, 3.373, 25.304], [-10.625, 1.658, 25.304], [-7.159, 0.8, 25.304], [-9.634, -1.773, 25.304], [-11.12, -0.344, 28.165], [-6.168, 4.802, 28.165], [-13.101, 6.518, 28.165], [-8.644, 2.229, 28.165], [-8.149, 11.663, 28.165], [-12.11, 3.087, 28.165], [-10.625, 9.09, 28.165], [-7.159, 8.233, 28.165], [-9.634, 5.66, 28.165]]}, "structure_relaxed_by_DFT": {"cell_angstrom": [[-2.971, 10.292, 0.0], [-7.427, -7.719, 0.0], [0.0, 0.0, 33.665]], "elements": ["Al", "Al", "Al", "Al", "Al", "Al", "Al", "Al", "Al", "Al", "Al", "Al", "Al", "Ti", "Ti", "Ti", "Ti", "Ti", "Ti", "Ti", "Ti", "Ti", "Ti", "Ti", "Ti", "Ti", "N", "N", "N", "N", "N", "N", "N", "N", "N", "N", "N", "N", "N", "Ti", "Ti", "Ti", "Ti", "Ti", "Ti", "Ti", "Ti", "Ti", "Ti", "Ti", "Ti", "Ti", "Al", "Al", "Al", "Al", "Al", "Al", "Al", "Al", "Al", "Al", "Al", "Al", "Al", "Ti", "Ti", "Ti", "Ti", "Ti", "Ti", "Ti", "Ti", "Ti", "Ti", "Ti", "Ti", "Ti", "N", "N", "N", "N", "N", "N", "N", "N", "N", "N", "N", "N", "N", "Ti", "Ti", "Ti", "Ti", "Ti", "Ti", "Ti", "Ti", "Ti", "Ti", "Ti", "Ti", "Ti", "Pb", "Pb", "Pb", "Pb", "Pb", "Pb", "Pb", "Pb", "Pb", "Pb", "Pb", "Pb", "Pb", "Pb", "Pb", "Pb", "Pb", "Pb", "Pb", "Pb", "Pb", "Pb", "Pb", "Pb", "Pb", "Pb", "Pb", "Pb", "Pb", "Pb", "Pb", "Pb", "Pb", "Pb", "Pb", "Pb"], "positions_angstrom": [[-8.96, -1.765, 16.822], [-7.396, 0.878, 16.842], [-5.942, 3.45, 16.804], [-4.514, 5.976, 16.815], [-7.44, -4.271, 16.785], [-5.878, -1.739, 16.814], [-4.403, 0.844, 16.773], [-3.014, 3.399, 16.761], [-8.932, 3.524, 16.809], [-4.45, -4.275, 16.833], [-2.951, -1.728, 16.804], [-1.485, 0.868, 16.763], [-3.011, 8.582, 16.816], [-7.428, -0.854, 14.616], [-5.948, 1.716, 14.603], [-4.459, 4.287, 14.606], [-2.969, 6.856, 14.618], [-5.94, -3.427, 14.616], [-4.456, -0.853, 14.607], [-2.973, 1.717, 14.595], [-1.483, 4.289, 14.602], [-7.434, 4.29, 14.617], [-5.944, 6.86, 14.61], [-1.488, -0.861, 14.611], [-7.434, -6.003, 14.604], [-8.917, 1.714, 14.617], [-8.915, -0.0, 13.444], [-7.434, 2.575, 13.438], [-5.946, 5.146, 13.432], [-4.457, 7.715, 13.434], [-7.425, -2.57, 13.436], [-5.944, 0.002, 13.435], [-4.461, 2.574, 13.426], [-2.972, 5.145, 13.432], [-5.944, -5.143, 13.433], [-4.456, -2.572, 13.432], [-2.97, -0.002, 13.426], [-1.486, 2.575, 13.423], [-7.429, -7.721, 13.434], [-8.912, -1.711, 12.268], [-7.432, 0.857, 12.267], [-5.948, 3.43, 12.265], [-4.457, 6.003, 12.266], [-7.426, -4.284, 12.266], [-5.944, -1.712, 12.267], [-4.461, 0.857, 12.262], [-2.974, 3.433, 12.263], [-8.914, 3.429, 12.268], [-4.458, -4.288, 12.267], [-2.971, -1.717, 12.265], [-1.485, 0.856, 12.264], [-2.969, 8.573, 12.269], [-7.427, -0.858, 10.035], [-5.942, 1.715, 10.035], [-4.456, 4.288, 10.035], [-2.971, 6.861, 10.035], [-5.942, -3.431, 10.035], [-4.456, -0.858, 10.035], [-2.971, 1.715, 10.035], [-1.485, 4.288, 10.035], [-7.427, 4.288, 10.035], [-5.942, 6.861, 10.035], [-1.485, -0.858, 10.035], [-7.427, -6.004, 10.035], [-8.913, 1.715, 10.035], [-8.915, -1.714, 7.791], [-7.429, 0.859, 7.791], [-5.944, 3.432, 7.791], [-4.458, 6.005, 7.791], [-7.429, -4.287, 7.791], [-5.944, -1.714, 7.791], [-4.458, 0.859, 7.791], [-2.973, 3.432, 7.791], [-8.915, 3.432, 7.791], [-4.458, -4.287, 7.791], [-2.973, -1.714, 7.791], [-1.487, 0.859, 7.791], [-2.973, 8.578, 7.791], [-8.915, 0.002, 6.629], [-7.43, 2.575, 6.629], [-5.944, 5.148, 6.629], [-4.459, 7.721, 6.629], [-7.43, -2.571, 6.629], [-5.944, 0.002, 6.629], [-4.459, 2.575, 6.629], [-2.973, 5.148, 6.629], [-5.944, -5.144, 6.629], [-4.459, -2.571, 6.629], [-2.973, 0.002, 6.629], [-1.488, 2.575, 6.629], [-0.002, 0.002, 6.629], [-7.429, -0.856, 5.5], [-5.944, 1.717, 5.5], [-4.458, 4.29, 5.5], [-2.973, 6.863, 5.5], [-5.944, -3.429, 5.5], [-4.458, -0.856, 5.5], [-2.973, 1.717, 5.5], [-1.487, 4.29, 5.5], [-7.429, 4.29, 5.5], [-5.944, 6.863, 5.5], [-1.487, -0.856, 5.5], [-7.429, -6.002, 5.5], [-8.915, 1.717, 5.5], [-11.125, -0.411, 19.424], [-6.01, 4.962, 19.374], [-12.643, 6.62, 19.423], [-8.862, 2.035, 19.349], [-8.315, 11.988, 19.347], [-12.427, 3.059, 19.528], [-10.412, 9.186, 19.328], [-7.234, 8.202, 19.411], [-9.458, 5.304, 19.418], [-12.576, 1.053, 22.321], [-7.65, 6.234, 22.33], [-11.591, -2.437, 22.281], [-10.194, 3.655, 22.246], [-6.714, 2.792, 22.316], [-13.604, 4.522, 22.215], [-9.141, 0.188, 22.333], [-8.579, 9.69, 22.29], [-11.087, 7.07, 22.327], [-6.659, 10.233, 25.09], [-9.134, 7.66, 25.09], [-5.668, 6.803, 25.09], [-11.61, 5.087, 25.09], [-8.144, 4.23, 25.09], [-4.678, 3.372, 25.09], [-10.62, 1.657, 25.09], [-7.154, 0.799, 25.09], [-9.63, -1.774, 25.09], [-11.115, -0.344, 27.95], [-6.164, 4.801, 27.95], [-13.096, 6.517, 27.95], [-8.639, 2.228, 27.95], [-8.144, 11.662, 27.95], [-12.105, 3.086, 27.95], [-10.62, 9.09, 27.95], [-7.154, 8.232, 27.95], [-9.63, 5.659, 27.95]]}, "work_of_adhesion_is_capped": "The calculated work to part is larger than the metal's own work of cohesion, so the work of adhesion is the latter. The work to part is the interface's, and a margin of under about 0.1 J/m² doesn't settle which would break first.", "run_times": ["search of a film's placings with PET-MAD (140 atoms): 34 s on 16 vCPUs (Intel Xeon).", "r²SCAN+rVV10 relaxation of a slab, 5 runs (36 to 140 atoms): 61 to 799 s each on 16 vCPUs (AMD EPYC, Intel Xeon)."]}